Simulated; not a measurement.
{"film": "amorphous SiOₓ with x = 1.75", "guest": "Ag", "method": "Plane-wave PAW DFT in our DFT code, at Γ, in fixed periodic cells with one added atom of the guest. Many starts were proposed by a learned potential, and r²SCAN found every structure here, with a cutoff of 330 eV, coarse grids and a held total spin. Energies are single points at those structures, with a free spin and the program's search for lower electronic states, in r²SCAN, r²SCAN+rVV10 and PBEsol at 570 eV, and in HSE06 and DD-PBE0 at 510 eV. (The cutoffs are smooth, and the program's warnings quote their upper ends, 10% higher.) Another method may prefer another site, spin or path than r²SCAN's. DD-PBE0 is PBE0 with 1/ε∞ of exact exchange, here 0.43. A full shell with a wide gap was tested for a magnetic state only in r²SCAN. There is no spin–orbit coupling, and no thermal or zero-point term. A cell's highest filled and lowest empty Kohn–Sham levels are given where they lie at the guest, shifted for its images, which can put them outside the gap.", "cells": "The film is modelled by 5 periodic cells, with no surface, which were chosen from 12 for a low energy and a wide gap. Each was built from chosen groups, with no dangling bond, by Wooten, Winer and Weaire's bond switching on our own rough springs, at a chosen 2.2 g/cm³, so its chemistry is assumed, and a deposited film has more defects. The learned potential PET-MAD-S 1.6 then relaxed each, with or without a brief anneal, and kept whichever of 30 or more local disturbances lowered it, and r²SCAN+rVV10 relaxed it to zero stress. This record uses 2 of them.", "check_against_measurements": "We found no measured energy of solution or charge level to check these against. Ten ions' bonds in silica, two silicate glasses and As₂Se₃ were a mean of 3.7% from those in X-ray absorption, and mostly too long, which missed our mark of 3%. The measured ions have compensating charges nearby, which these lack, and six are in a glass of another composition.", "known_errors": "Cells scatter by a median 0.14 eV, and in 10 trials another seed's first search moved the stablest energy by a mean of 0.15 eV (each about 6% of a typical one), and at worst by 0.65 eV. In cells four times as large, 9 energies at charge +1 moved by a mean of 0.02 eV (about 1%), 16 at +2 by 0.10 eV (2%), and 10 at higher charges by 0.25 eV (5%), and at worst by 0.53 eV. About a tenth of charged sites have a potential that is centred away from the guest, and can be further off. VASP's r²SCAN, at the same structures, differed from 21 energies of solution by a mean of 0.04 eV (1.5%). A search twice as hard found a site over 0.1 eV lower for 16 of 81 charges, and ended that much higher for 3. Real films have rarer and deeper sites, and other defects, than a few small cells do, and their density may differ.", "film_alone": {"atoms_in_a_cell": {"Si": 40, "O": 70}, "density_g_per_cm3": 2.28, "r²SCAN_permittivity_at_Γ_as_a_median_of_three_cells": {"static": 4.16, "optical": 2.35}, "gap_at_Γ_eV": {"r²SCAN": 4.88, "r²SCAN+rVV10": 4.83, "PBEsol": 4.38, "HSE06": 5.78, "DD-PBE0": 8.06}}, "definitions": "An energy of solution is that of moving one atom from its own crystal (fcc Ag, relaxed in each semilocal method on a dense mesh), or from the vacuum, to the lowest site found in a cell. Any electrons go to or from the middle of that method's gap. A real contact sets another Fermi level, and each eV higher adds the charge × 1 eV, so a negative energy needn't mean that the metal dissolves. A charge is the whole cell's, and needn't be the guest's oxidation state. Its images are corrected by Kumagai and Oba's scheme. Charges from −1 to +2 were tried. A learned potential relaxed over 100 starts in a cell, in its voids and its bonds, and at each charge r²SCAN relaxed the lowest few and some others. The guest replaces no atom, so a slow reaction with the film could end lower. A charge has values only if r²SCAN leaves no loose electron, hole or spin in the film in at least half of the cells, though the film's own bonds may take up or give a pair of electrons. A level under 0 or over the gap lies in a band. Two of the film's atoms count as bonded up to 0.33 Å over their covalent radii's sum, unless both are Si, Ge, B or P and they share two or more N, O or C neighbours. A bond is listed as broken or made only if their distance also changes by over 0.5 Å, and a metal's contacts with metals, Si or Ge aren't listed.", "stablest_charge_at_mid-gap": {"r²SCAN": "+1", "r²SCAN+rVV10": "+1", "PBEsol": "+1", "HSE06": "+1", "DD-PBE0": "+1"}, "its_mean_energy_of_solution_eV": {"from_its_crystal": {"r²SCAN": 2.36, "r²SCAN+rVV10": 2.28, "PBEsol": 2.63}, "from_the_free_atom": {"r²SCAN": -0.52, "r²SCAN+rVV10": -0.89, "PBEsol": -0.46, "HSE06": -0.11, "DD-PBE0": -0.34}}, "references'_moments_μB": {"the_free_atom": 1.0}, "mean_charge_levels_over_the_valence_edge_eV": {"r²SCAN": {"+1/0": 2.63, "0/−1": 3.47}, "r²SCAN+rVV10": {"+1/0": 2.65, "0/−1": 3.44}, "PBEsol": {"+1/0": 2.32, "0/−1": 2.96}, "HSE06": {"+1/0": 3.14, "0/−1": 4.19}, "DD-PBE0": {"+1/0": 4.55, "0/−1": 5.69}}, "methods_agree_on": {"the_stablest_charge": true, "the_sign_from_its_crystal": true, "the_sign_from_the_free_atom": true}, "by_charge": {"−1": {"mean_from_its_crystal_eV": {"r²SCAN": 3.57, "r²SCAN+rVV10": 3.54, "PBEsol": 3.53}, "mean_from_the_free_atom_eV": {"r²SCAN": 0.7, "r²SCAN+rVV10": 0.37, "PBEsol": 0.45, "HSE06": 1.45, "DD-PBE0": 1.84}, "r²SCAN_lowest_sites": {"cell 1": {"from_its_crystal_eV": 3.64, "charge_correction_in_that_eV": 0.38, "film's_bonds_changed": "none", "neighbours_Å": "Si 2.64", "cell's_moment_μB": 0, "highest_filled_level": {"over_the_film's_valence_edge_eV": 3.84, "share_on_the_guest": 0.55}, "atoms_within_3.6_Å_of_the_guest_xyz": "Si 0.04 2.23 1.42; O 0.26 2.97 -0.06; O -1.51 1.93 1.96; O 2.04 -0.32 2.52; O -1.43 -1.78 2.42; Si 1.55 1.18 2.87; O -2.24 -2.63 -0.38; O 2.94 1.13 -1.72"}, "cell 2": {"from_its_crystal_eV": 3.5, "charge_correction_in_that_eV": 0.36, "film's_bonds_changed": "none", "neighbours_Å": "O 2.43, Si 2.48", "cell's_moment_μB": 0, "highest_filled_level": {"over_the_film's_valence_edge_eV": 3.58, "share_on_the_guest": 0.4}, "atoms_within_3.6_Å_of_the_guest_xyz": "O 1.21 -1.66 1.30; Si -1.59 1.70 -0.86; O -1.40 0.78 -2.29; O -2.08 0.43 2.24; Si -0.06 -2.24 2.19; Si 0.05 3.19 -0.35; Si -2.87 1.11 0.98; O 3.16 0.07 0.67; Si 2.53 -0.86 1.84; O 0.82 3.02 1.11"}}}, "0": {"mean_from_its_crystal_eV": {"r²SCAN": 2.54, "r²SCAN+rVV10": 2.52, "PBEsol": 2.76}, "mean_from_the_free_atom_eV": {"r²SCAN": -0.33, "r²SCAN+rVV10": -0.65, "PBEsol": -0.32, "HSE06": 0.15, "DD-PBE0": 0.18}, "r²SCAN_lowest_sites": {"cell 1": {"from_its_crystal_eV": 2.57, "film's_bonds_changed": "none", "neighbours_Å": "none (the nearest is O at 3.08)", "cell's_moment_μB": 1.0, "guest's_Hirshfeld_moment_μB": 0.67, "highest_filled_level": {"over_the_film's_valence_edge_eV": 2.32, "share_on_the_guest": 0.68}, "lowest_empty_level": {"over_the_film's_valence_edge_eV": 3.31, "share_on_the_guest": 0.63}, "atoms_within_3.6_Å_of_the_guest_xyz": "O 1.58 -0.06 2.65; O 0.13 3.12 0.31; O 2.71 1.33 -1.41; O -2.39 -2.35 -0.07; Si -0.13 2.77 1.89; O -1.58 -1.47 2.68; O -1.63 2.20 2.23; O 3.54 -0.51 0.23"}, "cell 2": {"from_its_crystal_eV": 2.52, "film's_bonds_changed": "none", "neighbours_Å": "O 2.39, Si 2.62, O 2.64, Si 3.09", "cell's_moment_μB": 1.0, "guest's_Hirshfeld_moment_μB": 0.39, "highest_filled_level": {"over_the_film's_valence_edge_eV": 2.36, "share_on_the_guest": 0.4}, "lowest_empty_level": {"over_the_film's_valence_edge_eV": 3.18, "share_on_the_guest": 0.41}, "atoms_within_3.6_Å_of_the_guest_xyz": "O 0.92 -1.70 1.40; Si -1.87 1.65 -0.81; O -1.59 0.53 -2.04; O 2.90 -0.06 0.76; O -2.09 0.16 2.17; Si -0.12 3.07 -0.28; O 0.54 2.87 1.21; Si 2.29 -0.99 1.95; O 0.95 2.84 -1.48; Si -3.05 0.89 1.07; Si -0.25 -2.42 2.34"}}}, "+1": {"mean_from_its_crystal_eV": {"r²SCAN": 2.36, "r²SCAN+rVV10": 2.28, "PBEsol": 2.63}, "mean_from_the_free_atom_eV": {"r²SCAN": -0.52, "r²SCAN+rVV10": -0.89, "PBEsol": -0.46, "HSE06": -0.11, "DD-PBE0": -0.34}, "r²SCAN_lowest_sites": {"cell 1": {"from_its_crystal_eV": 2.35, "charge_correction_in_that_eV": 0.35, "film's_bonds_changed": "none", "neighbours_Å": "O 2.27, O 2.35, O 2.46, O 2.49", "cell's_moment_μB": 0, "lowest_empty_level": {"over_the_film's_valence_edge_eV": 3.15, "share_on_the_guest": 0.36}, "atoms_within_3.6_Å_of_the_guest_xyz": "O -1.34 1.55 0.98; O 2.33 -0.25 -0.04; O 0.13 -2.45 0.26; O -0.44 -1.46 -1.97; O -2.88 0.37 -0.72; Si -2.45 1.86 -0.22; Si -0.13 -2.91 -1.29; Si 2.99 0.24 1.39; Si -0.56 2.63 2.01; O -0.87 0.85 -3.14; O -1.64 2.62 -1.39; O -0.77 -1.92 2.75; Si 0.02 -2.97 1.81; O 2.52 1.77 1.65; Si -0.55 -0.71 -3.44; Si 3.29 -0.26 -1.41"}, "cell 2": {"from_its_crystal_eV": 2.36, "charge_correction_in_that_eV": 0.34, "film's_bonds_changed": "none", "neighbours_Å": "O 2.42, O 2.42, O 2.43", "cell's_moment_μB": 0, "lowest_empty_level": {"over_the_film's_valence_edge_eV": 2.8, "share_on_the_guest": 0.47}, "atoms_within_3.6_Å_of_the_guest_xyz": "O 1.33 -1.29 1.54; O -1.56 -0.57 -1.75; O -1.04 2.10 0.65; O 0.39 -2.24 -1.56; O -1.60 -2.03 1.51; Si 1.14 -0.37 2.92; O 2.70 -1.07 -1.34; O -0.47 -0.27 3.16; Si -0.70 -1.68 -2.65; O -2.65 0.33 1.89; Si -1.87 -0.90 2.62; Si 0.12 3.26 0.89; Si -2.43 1.91 1.57; Si 1.32 -2.94 1.28; O 1.07 3.34 -0.40; Si 2.00 -2.52 -1.47; O 3.06 1.32 1.18"}}}}, "charges_with_no_value": {"+2": "In r²SCAN a hole lies in the film, or in a new bond between its anions, in most or all of the cells."}, "run_times": ["the guest's starting places, by geometry alone, 2 runs: 9 s each on 4 vCPUs (AMD EPYC 9755).", "relaxations with a learned potential, and not DFT, 16 runs (111 atoms): 3 to 25 s each on one shared H100.", "relaxations at each charge, in r²SCAN at the searches' cutoff, in our DFT code, 2 runs (111 atoms): 56 to 66 s each on one H100.", "single points in r²SCAN, then r²SCAN+rVV10, then PBEsol, with the search for lower states, in our DFT code, 8 runs (110 to 111 atoms): 52 to 241 s each on 8 vCPUs (AMD EPYC, AMD EPYC 9755).", "single points in HSE06, then DD-PBE0, with the search for lower states, in our DFT code, 2 runs (110 atoms): 16 to 18 s each on one H200.", "single points in HSE06, then DD-PBE0, with the search for lower states, in our DFT code, 6 runs (111 atoms): 15 to 30 s each on one H100.", "relaxations of the film with the guest taken out, in r²SCAN at the searches' cutoff, in our DFT code, 2 runs (110 atoms): 139 to 174 s each on 4 vCPUs (AMD EPYC 9755).", "the free atom in r²SCAN, in our DFT code (1 atoms): 19 s on 8 vCPUs (AMD EPYC).", "the free atom in r²SCAN+rVV10, in our DFT code (1 atoms): 20 s on 8 vCPUs (AMD EPYC).", "the free atom in PBEsol, in our DFT code (1 atoms): 10 s on 8 vCPUs (AMD EPYC).", "the free atom in HSE06, in our DFT code (1 atoms): 25 s on 8 vCPUs (AMD EPYC).", "the free atom in DD-PBE0, in our DFT code (1 atoms): 65 s on 8 vCPUs (AMD EPYC 9755).", "the guest's own crystal, relaxed in r²SCAN, in our DFT code (1 atoms): 9 s on 8 vCPUs (AMD EPYC).", "the guest's own crystal, relaxed in r²SCAN+rVV10, in our DFT code (1 atoms): 10 s on 8 vCPUs (AMD EPYC).", "the guest's own crystal, relaxed in PBEsol, in our DFT code (1 atoms): 7 s on 8 vCPUs (AMD EPYC)."]}